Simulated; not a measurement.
{"material": "amorphous Ge₄₈Te₅₂", "nominal_atomic_percent": {"Ge": 48.0, "Te": 52.0}, "how_its_cells_were_made": "A learned potential (a NEP) cooled 6 melts of about 100 atoms (starting temperature 1200 K) at 0.7 to 2.1 K/ps, under 0.3 GPa, and another, PET-MAD, annealed them. VASP, in r²SCAN+rVV10 without spin, then relaxed each glass's atoms and volume at 0 K. The melts were cooled under a load, which was chosen to bring six trial glasses near their measured densities. So fast a quench leaves more disorder than a real glass has, and the composition may really crystallise or unmix.", "cell": "Number 6 of 6. One cell's values scatter about the glass's.", "atoms_in_the_cell": {"Ge": 48, "Te": 52}, "structure": {"method": "A learned potential's quench, last relaxed in r²SCAN+rVV10 by our DFT code.", "cubic_cell_side_angstrom": 14.324, "positions_angstrom": {"Ge": [[14.28, 11.92, 1.89], [3.62, 4.8, 4.17], [11.88, 7.31, 9.89], [3.78, 0.38, 0.32], [2.95, 8.58, 9.79], [12.14, 13.06, 3.24], [6.13, 7.5, 4.47], [11.17, 11.63, 12.91], [1.17, 5.22, 2.1], [9.92, 12.2, 2.41], [4.4, 2.6, 11.72], [8.6, 13.81, 0.87], [11.73, 5.87, 0.88], [0.14, 8.91, 12.65], [11.02, 0.87, 4.04], [7.99, 5.26, 7.9], [3.65, 6.68, 11.35], [13.29, 12.26, 8.53], [7.55, 5.09, 11.96], [5.61, 13.04, 7.67], [6.9, 3.45, 4.54], [5.07, 2.54, 7.83], [11.74, 4.47, 12.57], [5.1, 11.17, 0.5], [2.74, 9.28, 5.84], [9.12, 7.83, 1.99], [9.75, 1.35, 11.96], [9.44, 11.88, 8.89], [11.39, 3.15, 8.83], [6.4, 9.19, 11.73], [5.76, 13.09, 11.88], [3.47, 12.95, 5.87], [10.42, 0.2, 6.36], [1.58, 8.52, 3.75], [5.88, 7.2, 0.49], [8.59, 1.63, 7.29], [3.22, 12.81, 3.35], [6.41, 9.17, 8.28], [12.03, 8.16, 4.44], [13.27, 9.39, 2.67], [6.18, 3.24, 1.09], [9.63, 8.82, 4.28], [14.22, 0.29, 4.79], [1.72, 0.93, 8.84], [1.01, 3.17, 10.01], [10.07, 12.1, 6.42], [14.2, 6.66, 9.23], [1.25, 4.19, 13.91]], "Te": [[10.81, 9.94, 1.23], [12.95, 2.6, 4.28], [6.74, 9.26, 2.19], [11.24, 5.82, 3.56], [9.26, 3.8, 5.91], [8.25, 7.66, 6.17], [0.79, 13.25, 10.25], [3.45, 6.86, 2.49], [1.94, 1.84, 12.73], [5.54, 13.3, 2.25], [10.03, 5.42, 9.91], [4.25, 0.43, 9.48], [8.42, 11.33, 4.47], [7.38, 5.22, 2.52], [13.56, 8.08, 6.59], [11.23, 9.02, 8.03], [7.39, 2.9, 9.42], [5.25, 9.92, 5.78], [4.15, 2.63, 2.82], [0.56, 9.63, 9.99], [8.96, 1.58, 2.63], [8.11, 7.49, 13.17], [12.37, 11.44, 5.33], [11.34, 12.91, 10.35], [5.35, 5.16, 6.14], [12.83, 0.43, 7.39], [13.9, 11.73, 13.5], [6.56, 0.59, 5.88], [4.1, 8.68, 13.24], [2.69, 7.29, 7.52], [11.79, 8.43, 12.24], [3.46, 4.21, 9.48], [9.31, 3.6, 13.58], [2.49, 10.53, 2.12], [4.57, 10.67, 9.68], [7.59, 13.53, 9.65], [1.13, 4.96, 4.88], [6.4, 0.98, 13.26], [14.04, 7.32, 1.07], [13.07, 3.45, 0.49], [8.75, 9.58, 9.84], [4.96, 4.69, 13.47], [7.39, 11.43, 13.23], [1.4, 11.44, 6.48], [0.79, 5.93, 11.8], [12.33, 2.17, 11.16], [10.97, 14.26, 14.0], [3.32, 12.53, 13.08], [2.24, 1.05, 6.16], [6.09, 6.89, 9.76], [1.41, 0.06, 2.1], [13.72, 4.27, 7.97]]}}, "density": {"method": "The volume that VASP's r²SCAN+rVV10 gave after the learned potential's quench.", "known_error": "It was about 4% under the measured density in 32 chalcogenide glasses and films.", "g_per_cm3": 5.72}, "thermal_conductivity": {"method": "Calculated by the harmonic theory of Allen and Feldman, in r²SCAN+rVV10 without spin, by our plane-wave PAW DFT code. That relaxed the cell's atoms again at its volume, to 0.003 eV/Å, and found its force constants by perturbation theory, at 300 eV and Γ. They were interpolated to 4×4×4 wavevectors. The long-ranged forces of the Born charges are left out in this cell, where the filled and empty levels at that k-point, which may be a defect's, lie within 0.5 eV, and the levels there are smeared by 0.05 eV. A mode's diffusivity sums its couplings to the others by the heat flux, and we gave that sum's delta function a Gaussian's standard deviation of 0.32 meV, which is four spacings of the lower half of the modes. The modes have Bose–Einstein statistics, and the structure is frozen at every temperature. Anharmonicity, the long free paths of sound waves, any electrons' heat and a film's interfaces are left out.", "known_error": "It usually reads low, and it failed its check on changes. For about 35 chalcogenide glasses and films at room temperature, it gave a median of about 0.75 of the measured value, and 0.6 to 1.15 for eight in ten. Most bulk selenides read about 0.7, as did Ge₂Sb₂Te₅, the best-measured film, while one laboratory's films and two Te-rich glasses mostly read high. It followed the changes among bulk Ge–Ga–Se glasses, but among like tellurides it did worse than assuming none. Other temperatures are unchecked, and many such glasses soften or crystallise below 600 K.", "at_300_k_w_per_m_k": 0.204, "along_x_y_and_z_at_300_k_w_per_m_k": [0.197, 0.201, 0.215], "by_temperature_w_per_m_k": {"100 K": 0.187, "150 K": 0.197, "200 K": 0.201, "250 K": 0.203, "300 K": 0.204, "400 K": 0.205, "500 K": 0.206, "600 K": 0.206}}, "notes_on_the_results": {"remarks": ["3 of the 6 melts showed Bragg peaks at first, and ended amorphous only when cooled again, faster."]}, "run_times": ["r²SCAN+rVV10 relaxation, perturbation theory and Allen–Feldman sums in our DFT code (100 atoms): 810 s on 16 vCPUs (AMD EPYC)."]}